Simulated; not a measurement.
{"fragment": "AlH2", "formula": "AlH2", "face": "RuAl(110)", "about": "Part of a network of reactions for the thermal atomic layer deposition of RuAl on itself. The slab was cut from the crystal at rev-vdW-DF2's lattice (a = 2.993 Å), and is 6.3 Å thick, with its lowest 50% of atoms held and Al and Ru outermost. In rev-vdW-DF2 its surface energy is 42% above that of the lowest face that was tried, (100), at chemical potentials midway between those of the film's equilibria with its two neighbouring solids. In rev-vdW-DF2's tests of this slab with Cl, CO and an adatom, a finer k-mesh than the energies' moved an energy of adsorption by up to 0.007 eV (0.4%), a wider cell (where the site was the same) by 0.01 eV (0.6%), and more held layers by 0.05 eV (2.7%), where the percentages are of those energies' mean size. The clean slab has no moment in rev-vdW-DF2, but r²SCAN+rVV10 has a magnetic state that is 1 meV an atom lower, which isn't used.", "method": "Plane-wave PAW DFT. rev-vdW-DF2 made the structures and vibrations, from starts that learned potentials proposed, and r²SCAN+rVV10, optB88-vdW and RPBE are single points on those structures. optB88-vdW is close kin to rev-vdW-DF2, so their agreement shows little, and RPBE has no dispersion, so it binds large fragments too weakly. A star marks what is adsorbed. Each fragment is alone in its cell on a clean face, where a film that grows is crowded and rough. Energies are electronic, with no zero-point energy unless they say so. The slab is Al32Ru32, with its lowest 32 atoms held, in a cell of 1.01 nm² by 22.5 Å, with a dipole correction. Its k-mesh is 2×2 shifted for structures and 3×3 for energies, which are extrapolated from a Gaussian smearing of 0.2 eV. Each energy had a search for lower electronic states. rev-vdW-DF2's also tested for a magnet, and the other methods have spin only where it found one. Free molecules and solids were relaxed in rev-vdW-DF2 too, in cells and meshes of their own, and each method has one cutoff for them and the slab. Atoms count as bonded within 1.22 times the sum of their covalent radii plus 0.1 Å, and hollows of different stacking aren't told apart. Wavenumbers are with the slab held still, so by the reduced mass the stretch of a bond to one of its atoms is too low, by up to about half where that atom is much the lighter.", "search": "The learned potential PET-MAD relaxed 32 starts, which were made by docking it at random sites. It then tried 16 changes to the lowest. Another learned potential relaxed 96 more starts. DFT relaxed 2 of the proposed structures.", "known_errors": ["Against 9 binding energies of H, O and small molecules on Ru, Rh and Ir, derived from measurements, the mean absolute error was 0.33 eV (29% of the mean size) in rev-vdW-DF2, 0.49 (43%) in r²SCAN+rVV10, 0.33 (29%) in optB88-vdW and 0.29 (25%) in RPBE. In rev-vdW-DF2, all of them were too strong. RPBE's error is mostly that of NH₃ and two alkanes, which it binds too weakly or not at all. In rev-vdW-DF2, 7 differences between them of over 0.2 eV (0.61 on average) were 25% off, and 100% had the right sign. So rev-vdW-DF2 missed our pass mark (0.2 eV and 25%, with differences under 50% off and 85% right in sign). Trends between faces are barely tested. No measured case had a halogen, a precursor or a large ligand, or was on Mo or a compound.", "In all 26 whole reactions that were checked against tabulated enthalpies (of metal halides, carbonyls and RuO₄), all four methods put the way from the gaseous precursor to the film too far uphill, by a mean 1.6 to 1.9 eV a molecule (47% to 57% of the mean size). Their spread doesn't show this error, and how it's shared among the steps is unknown.", "A random 75 early fragments were searched again, about three times as hard and from another seed. In rev-vdW-DF2 that found a state over 0.1 eV lower (3% of a mean formation energy) in 6 of them, by at most 0.8 eV. The larger ones among them had had about 50 to 65 starts on PET-MAD, where later ones have 112."], "first_starts_that_became_something_else_on_PET-MAD": {"AlH* + H*": 10, "Al* + 2 H*": 4}, "formation_energy_eV": {"reaction": "Al(solid) + H2(g) → AlH2*", "rev-vdW-DF2": -1.81, "r²SCAN+rVV10": -2.01, "optB88-vdW": -1.84, "RPBE": -1.49, "range": "0.52 eV, 29% of their mean size (0.20 eV without RPBE)", "signs": "agree"}, "in_rev-vdW-DF2": {"bonded": "Al to 2 Al and 2 Ru; H to 1 Ru", "bonds_to_the_slab_Å": {"Al1–Ru(s)": [2.44, 2.48], "Al1–Al(s)": [2.88, 2.88], "H3–Ru(s)": [1.67]}, "own_bonds_Å": {"Al1–H2": 1.59, "Al1–H3": 1.97}, "bader_charge_e": 0.77, "bader_charges_e": {"Al1": 1.81, "H2": -0.69, "H3": -0.36}, "work_function_eV": {"clean": 4.91, "with_it": 5.0}, "d_band_centre_of_the_bonded_atoms_when_clean_eV": -0.83, "largest_move_of_a_slab_atom_Å": 0.14, "wavenumbers_cm-1": "126 195 280 310 403 460 658 1743 1868", "poses_and_their_eV_above_it_on_the_structures_mesh": [["Al to 2 Al and 2 Ru; H to 1 Ru", 0.0], ["Al to 2 Al and 2 Ru; H to 1 Ru (×2)", 0.25]], "structure_Å": "Al1 0.00 0.00 1.94; H2 0.11 0.15 3.52; H3 -1.13 -1.60 1.72; Al(s) -1.71 1.20 -0.03; Al(s) 1.71 -1.21 -0.03; Ru(s) -0.92 -1.30 0.09; Ru(s) 0.90 1.28 0.02"}, "run_times": ["a search for a fragment's poses with the learned potential PET-MAD (67 atoms): 145 s on 16 vCPUs (Intel Xeon).", "relaxations with a learned potential, and not DFT (67 atoms): 8 s on one shared H100.", "rev-vdW-DF2 relaxation of a slab, 3 runs (64 to 67 atoms): 22 to 68 s each on 16 vCPUs (AMD EPYC, Intel Xeon).", "rev-vdW-DF2 single point on a slab, with a search for lower electronic states, 3 runs (64 to 67 atoms): 40 to 566 s each on 16 vCPUs (AMD EPYC, Intel Xeon).", "r²SCAN+rVV10 single point on a slab, with a search for lower electronic states, 2 runs (64 to 67 atoms): 60 to 98 s each on 16 vCPUs (AMD EPYC).", "optB88-vdW single point on a slab, with a search for lower electronic states, 2 runs (64 to 67 atoms): 24 to 61 s each on 16 vCPUs (AMD EPYC, Intel Xeon).", "RPBE single point on a slab, with a search for lower electronic states, 2 runs (64 to 67 atoms): 15 to 22 s each on 16 vCPUs (AMD EPYC, Intel Xeon).", "rev-vdW-DF2 force constants of an adsorbate by finite differences in the DFT code (67 atoms): 222 s on 16 vCPUs (Intel Xeon)."]}